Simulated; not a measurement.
{"material": "Si₀.₆₈₇₅Ge₀.₃₁₂₅/Si₀.₂₁₈₇₅Ge₀.₇₈₁₂₅ on Si₀.₄₃₇₅Ge₀.₅₆₂₅(001)", "family": "junctions of silicon, germanium and tin", "design": {"substrate": "Si0.4375Ge0.5625", "face": "001", "first": "Si0.6875Ge0.3125", "second": "Si0.21875Ge0.78125"}, "junction": "Si₀.₆₈₇₅Ge₀.₃₁₂₅/Si₀.₂₁₈₇₅Ge₀.₇₈₁₂₅ on Si₀.₄₃₇₅Ge₀.₅₆₂₅(001)", "substrate": "Si0.4375Ge0.5625", "face": "001", "method": "VASP. Each layer is strained to the substrate's lattice and relaxed in r²SCAN+rVV10. Its band edges are HSE06's, plus the shift that spin–orbit coupling gives the valence edge in r²SCAN. A superlattice of the two, relaxed in r²SCAN, lines them up. An alloy's conduction edge is the centre of its lowest unfolded valley. Its valence edge comes from the centre of its cell's three top levels, split again by the standard three-band formula, with its parents' calculated splitting under this strain and the cell's own strength of spin–orbit coupling.", "check_against_measurements": {"summary": "Against 19 measured junctions on (001), the barrier for holes missed by 0.10 eV on average, which passed narrowly. Most were measured by only one laboratory each, 17 have pure silicon as one side, and only three differ in tin, by up to 10%. The four barriers for electrons all join silicon to alloys with at most 35% germanium, so those in germanium-rich or tin alloys are unchecked, as are junctions of germanium with its tin alloys, the (110) face and the gaps.", "properties": {"barrier for holes": {"bar": "met", "least_change_taken_as_resolved": "0.2 eV"}, "barrier for electrons": {"bar": "missed, with only four measured junctions against the six needed, though those were 0.05 eV off on average", "least_change_taken_as_resolved": "0.2 eV"}}}, "limits": "The atoms are at rest and the interfaces abrupt. Each layer is taken as coherent and uniform, whether or not it could be grown so. This method's gaps are mostly too small, by up to about 0.3 eV in cubic III–V compounds, 0.5 in cubic II–VI ones and 0.9 in ZnO, so it can close a narrow gap that is really open. Against the centre of the top levels in cells of 256 atoms, in r²SCAN without spin–orbit coupling, an alloy's valence edge was mostly within 0.04 eV, but up to 0.12 too low in alloys of very unlike anions, whose highest, partly localised level lay up to 0.18 above it. The small cell also mixes the valleys, so the conduction edge can lie 0.3 eV above the cell's lowest level, and is then uncertain by about 0.1.", "definition": "A barrier is the step in energy that a carrier meets in passing from the first layer into the second, as the mean of the superlattice's two interfaces. For electrons it is the second layer's conduction edge less the first's, and for holes the first layer's valence edge less the second's.", "barriers_eV": {"HSE06": {"electrons": 0.383, "holes": -0.314}, "HSE06 with spin–orbit coupling": {"electrons": 0.383, "holes": -0.375}}, "alignment_as_calculated": "of type II, with electrons in the first layer and holes in the second, whose edges lie 0.48 eV apart", "first_layer": {"material": "Si0.6875Ge0.3125", "cell": "one special quasirandom structure of 32 atoms", "unstrained_a_by_Vegards_law_A": 5.5, "mean_strain_in_plane_percent": 1.0, "strain_along_growth_axis_percent": -0.95, "mean_tensile_stress_in_plane_GPa": 1.9, "mean_bond_lengths_A": {"Ge–Ge": 2.441, "Si–Ge": 2.404, "Si–Si": 2.367}, "band_gap_eV": {"HSE06": 0.874, "HSE06 with spin–orbit coupling": 0.855}, "HSE06_valleys_above_conduction_edge_eV": {"Δ": [0.2, 0.2, 0.0], "X": [0.29, 0.29, 0.15], "L": [0.72, 0.74, 0.74, 0.73], "Γ": [2.01]}, "splitting_of_top_two_valence_bands_from_its_parents_under_this_strain_eV": 0.104, "small_cells_own_highest_level_above_the_valence_edge_eV": 0.0, "structure_before_relaxing": {"cell_A": [[7.856, 0.0, 0.0], [0.0, 7.856, 0.0], [0.0, 0.0, 10.898]], "symbols": ["Si", "Si", "Ge", "Si", "Ge", "Si", "Si", "Si", "Si", "Si", "Si", "Si", "Si", "Ge", "Si", "Si", "Ge", "Si", "Ge", "Si", "Si", "Si", "Si", "Si", "Si", "Ge", "Ge", "Ge", "Ge", "Ge", "Si", "Si"], "positions_A": [[0.0, 0.0, 0.681], [1.964, 0.0, 2.043], [1.964, 1.964, 3.406], [0.0, 1.964, 4.768], [0.0, 0.0, 6.13], [1.964, 0.0, 7.492], [1.964, 1.964, 8.854], [0.0, 1.964, 10.216], [0.0, 3.928, 0.681], [1.964, 3.928, 2.043], [1.964, 5.892, 3.406], [0.0, 5.892, 4.768], [0.0, 3.928, 6.13], [1.964, 3.928, 7.492], [1.964, 5.892, 8.854], [0.0, 5.892, 10.216], [3.928, 0.0, 0.681], [5.892, 0.0, 2.043], [5.892, 1.964, 3.406], [3.928, 1.964, 4.768], [3.928, 0.0, 6.13], [5.892, 0.0, 7.492], [5.892, 1.964, 8.854], [3.928, 1.964, 10.216], [3.928, 3.928, 0.681], [5.892, 3.928, 2.043], [5.892, 5.892, 3.406], [3.928, 5.892, 4.768], [3.928, 3.928, 6.13], [5.892, 3.928, 7.492], [5.892, 5.892, 8.854], [3.928, 5.892, 10.216]]}, "structure_after_relaxing": {"cell_A": [[7.856, 0.0, 0.0], [0.0, 7.856, 0.0], [0.0, 0.0, 10.896]], "symbols": ["Si", "Si", "Ge", "Si", "Ge", "Si", "Si", "Si", "Si", "Si", "Si", "Si", "Si", "Ge", "Si", "Si", "Ge", "Si", "Ge", "Si", "Si", "Si", "Si", "Si", "Si", "Ge", "Ge", "Ge", "Ge", "Ge", "Si", "Si"], "positions_A": [[0.004, 0.0, 0.672], [1.931, -0.021, 2.035], [1.959, 1.964, 3.395], [0.005, 1.981, 4.788], [0.008, -0.003, 6.152], [1.985, 0.005, 7.528], [1.957, 1.939, 8.878], [0.008, 1.95, 10.221], [0.029, 3.928, 0.638], [1.962, 3.949, 2.011], [1.934, 5.892, 3.373], [0.029, 5.875, 4.767], [0.005, 3.931, 6.103], [1.931, 3.924, 7.522], [1.961, 5.918, 8.872], [0.004, 5.907, 10.214], [3.923, -0.004, 0.678], [5.924, 0.003, 2.014], [5.897, 1.937, 3.418], [3.923, 1.927, 4.782], [3.921, 0.022, 6.172], [5.872, 0.001, 7.523], [5.899, 1.943, 8.884], [3.92, 1.981, 10.201], [3.898, 3.932, 0.644], [5.892, 3.923, 1.988], [5.923, 5.917, 3.394], [3.898, 5.93, 4.76], [3.925, 3.905, 6.122], [5.926, 3.928, 7.516], [5.895, 5.914, 8.877], [3.924, 5.875, 10.194]]}}, "second_layer": {"material": "Si0.21875Ge0.78125", "cell": "one special quasirandom structure of 32 atoms", "unstrained_a_by_Vegards_law_A": 5.602, "mean_strain_in_plane_percent": -0.84, "strain_along_growth_axis_percent": 0.41, "mean_tensile_stress_in_plane_GPa": -1.2, "mean_bond_lengths_A": {"Ge–Ge": 2.433, "Si–Ge": 2.393, "Si–Si": 2.362}, "band_gap_eV": {"HSE06": 0.944, "HSE06 with spin–orbit coupling": 0.863}, "HSE06_valleys_above_conduction_edge_eV": {"Δ": [0.0, 0.0, 0.1], "L": [0.14, 0.13, 0.14, 0.11], "X": [0.13, 0.13, 0.18], "Γ": [0.73]}, "splitting_of_top_two_valence_bands_from_its_parents_under_this_strain_eV": 0.068, "small_cells_own_highest_level_above_the_valence_edge_eV": -0.003, "structure_before_relaxing": {"cell_A": [[7.856, 0.0, 0.0], [0.0, 7.856, 0.0], [0.0, 0.0, 11.293]], "symbols": ["Ge", "Si", "Ge", "Si", "Ge", "Si", "Ge", "Si", "Ge", "Ge", "Si", "Ge", "Ge", "Ge", "Ge", "Ge", "Si", "Si", "Ge", "Ge", "Ge", "Ge", "Ge", "Ge", "Ge", "Ge", "Ge", "Ge", "Ge", "Ge", "Ge", "Ge"], "positions_A": [[0.0, 0.0, 0.706], [1.964, 0.0, 2.117], [1.964, 1.964, 3.529], [0.0, 1.964, 4.941], [0.0, 0.0, 6.352], [1.964, 0.0, 7.764], [1.964, 1.964, 9.176], [0.0, 1.964, 10.587], [0.0, 3.928, 0.706], [1.964, 3.928, 2.117], [1.964, 5.892, 3.529], [0.0, 5.892, 4.941], [0.0, 3.928, 6.352], [1.964, 3.928, 7.764], [1.964, 5.892, 9.176], [0.0, 5.892, 10.587], [3.928, 0.0, 0.706], [5.892, 0.0, 2.117], [5.892, 1.964, 3.529], [3.928, 1.964, 4.941], [3.928, 0.0, 6.352], [5.892, 0.0, 7.764], [5.892, 1.964, 9.176], [3.928, 1.964, 10.587], [3.928, 3.928, 0.706], [5.892, 3.928, 2.117], [5.892, 5.892, 3.529], [3.928, 5.892, 4.941], [3.928, 3.928, 6.352], [5.892, 3.928, 7.764], [5.892, 5.892, 9.176], [3.928, 5.892, 10.587]]}, "structure_after_relaxing": {"cell_A": [[7.856, 0.0, 0.0], [0.0, 7.856, 0.0], [0.0, 0.0, 11.25]], "symbols": ["Ge", "Si", "Ge", "Si", "Ge", "Si", "Ge", "Si", "Ge", "Ge", "Si", "Ge", "Ge", "Ge", "Ge", "Ge", "Si", "Si", "Ge", "Ge", "Ge", "Ge", "Ge", "Ge", "Ge", "Ge", "Ge", "Ge", "Ge", "Ge", "Ge", "Ge"], "positions_A": [[0.004, 0.023, 0.731], [1.981, -0.016, 2.11], [1.941, 1.933, 3.511], [0.005, 1.947, 4.91], [0.031, 0.023, 6.323], [1.956, 0.009, 7.734], [1.941, 1.928, 9.152], [0.009, 1.95, 10.558], [0.01, 3.904, 0.679], [1.956, 3.947, 2.133], [1.963, 5.923, 3.483], [0.03, 5.909, 4.888], [0.004, 3.905, 6.286], [1.959, 3.919, 7.74], [1.964, 5.927, 9.123], [0.004, 5.905, 10.552], [3.924, 0.001, 0.758], [5.875, 0.007, 2.088], [5.915, 1.927, 3.517], [3.924, 1.952, 4.917], [3.897, 0.001, 6.352], [5.901, 0.005, 7.729], [5.915, 1.956, 9.177], [3.919, 1.925, 10.581], [3.919, 3.928, 0.709], [5.901, 3.919, 2.109], [5.892, 5.926, 3.487], [3.897, 5.905, 4.894], [3.923, 3.929, 6.316], [5.897, 3.923, 7.734], [5.892, 5.901, 9.146], [3.923, 5.931, 10.575]]}}, "superlattice_before_relaxing": {"cell_A": [[7.856, 0.0, 0.0], [0.0, 7.856, 0.0], [0.0, 0.0, 33.219]], "symbols": ["Si", "Si", "Ge", "Si", "Ge", "Si", "Si", "Si", "Si", "Si", "Si", "Si", "Si", "Ge", "Si", "Si", "Ge", "Si", "Ge", "Si", "Si", "Si", "Si", "Si", "Si", "Ge", "Ge", "Ge", "Ge", "Ge", "Si", "Si", "Si", "Si", "Ge", "Si", "Si", "Si", "Si", "Si", "Ge", "Si", "Ge", "Si", "Si", "Ge", "Ge", "Ge", "Ge", "Si", "Ge", "Si", "Ge", "Si", "Ge", "Si", "Ge", "Ge", "Si", "Ge", "Ge", "Ge", "Ge", "Ge", "Si", "Si", "Ge", "Ge", "Ge", "Ge", "Ge", "Ge", "Ge", "Ge", "Ge", "Ge", "Ge", "Ge", "Ge", "Ge", "Ge", "Si", "Ge", "Si", "Ge", "Ge", "Si", "Ge", "Si", "Si", "Ge", "Ge", "Ge", "Ge", "Ge", "Ge"], "positions_A": [[0.004, 0.0, 0.672], [1.931, 7.835, 2.035], [1.959, 1.964, 3.395], [0.005, 1.981, 4.788], [0.008, 7.853, 6.152], [1.985, 0.005, 7.528], [1.957, 1.939, 8.878], [0.008, 1.95, 10.221], [0.029, 3.928, 0.638], [1.962, 3.949, 2.011], [1.934, 5.892, 3.373], [0.029, 5.875, 4.767], [0.005, 3.931, 6.103], [1.931, 3.924, 7.522], [1.961, 5.918, 8.872], [0.004, 5.907, 10.214], [3.923, 7.852, 0.678], [5.924, 0.003, 2.014], [5.897, 1.937, 3.418], [3.923, 1.927, 4.782], [3.921, 0.022, 6.172], [5.872, 0.001, 7.523], [5.899, 1.943, 8.884], [3.92, 1.981, 10.201], [3.898, 3.932, 0.644], [5.892, 3.923, 1.988], [5.923, 5.917, 3.394], [3.898, 5.93, 4.76], [3.925, 3.905, 6.122], [5.926, 3.928, 7.516], [5.895, 5.914, 8.877], [3.924, 5.875, 10.194], [0.004, 0.0, 11.568], [1.931, 7.835, 12.931], [1.959, 1.964, 14.291], [0.005, 1.981, 15.684], [0.029, 3.928, 11.534], [1.962, 3.949, 12.907], [1.934, 5.892, 14.269], [0.029, 5.875, 15.663], [3.923, 7.852, 11.574], [5.924, 0.003, 12.91], [5.897, 1.937, 14.314], [3.923, 1.927, 15.678], [3.898, 3.932, 11.54], [5.892, 3.923, 12.884], [5.923, 5.917, 14.29], [3.898, 5.93, 15.656], [0.004, 0.023, 17.075], [1.981, 7.84, 18.454], [1.941, 1.933, 19.855], [0.005, 1.947, 21.254], [0.031, 0.023, 22.667], [1.956, 0.009, 24.078], [1.941, 1.928, 25.496], [0.009, 1.95, 26.902], [0.01, 3.904, 17.023], [1.956, 3.947, 18.477], [1.963, 5.923, 19.827], [0.03, 5.909, 21.232], [0.004, 3.905, 22.63], [1.959, 3.919, 24.084], [1.964, 5.927, 25.467], [0.004, 5.905, 26.896], [3.924, 0.001, 17.102], [5.875, 0.007, 18.432], [5.915, 1.927, 19.861], [3.924, 1.952, 21.261], [3.897, 0.001, 22.696], [5.901, 0.005, 24.073], [5.915, 1.956, 25.521], [3.919, 1.925, 26.925], [3.919, 3.928, 17.053], [5.901, 3.919, 18.453], [5.892, 5.926, 19.831], [3.897, 5.905, 21.238], [3.923, 3.929, 22.66], [5.897, 3.923, 24.078], [5.892, 5.901, 25.49], [3.923, 5.931, 26.919], [0.004, 0.023, 28.325], [1.981, 7.84, 29.704], [1.941, 1.933, 31.105], [0.005, 1.947, 32.504], [0.01, 3.904, 28.273], [1.956, 3.947, 29.727], [1.963, 5.923, 31.077], [0.03, 5.909, 32.482], [3.924, 0.001, 28.352], [5.875, 0.007, 29.682], [5.915, 1.927, 31.111], [3.924, 1.952, 32.511], [3.919, 3.928, 28.303], [5.901, 3.919, 29.703], [5.892, 5.926, 31.081], [3.897, 5.905, 32.488]]}, "superlattice_after_relaxing": {"cell_A": [[7.856, 0.0, 0.0], [0.0, 7.856, 0.0], [0.0, 0.0, 33.219]], "symbols": ["Si", "Si", "Ge", "Si", "Ge", "Si", "Si", "Si", "Si", "Si", "Si", "Si", "Si", "Ge", "Si", "Si", "Ge", "Si", "Ge", "Si", "Si", "Si", "Si", "Si", "Si", "Ge", "Ge", "Ge", "Ge", "Ge", "Si", "Si", "Si", "Si", "Ge", "Si", "Si", "Si", "Si", "Si", "Ge", "Si", "Ge", "Si", "Si", "Ge", "Ge", "Ge", "Ge", "Si", "Ge", "Si", "Ge", "Si", "Ge", "Si", "Ge", "Ge", "Si", "Ge", "Ge", "Ge", "Ge", "Ge", "Si", "Si", "Ge", "Ge", "Ge", "Ge", "Ge", "Ge", "Ge", "Ge", "Ge", "Ge", "Ge", "Ge", "Ge", "Ge", "Ge", "Si", "Ge", "Si", "Ge", "Ge", "Si", "Ge", "Si", "Si", "Ge", "Ge", "Ge", "Ge", "Ge", "Ge"], "positions_A": [[0.009, 0.023, 0.669], [1.922, 7.838, 2.048], [1.958, 1.964, 3.409], [0.001, 1.981, 4.795], [0.007, 7.853, 6.159], [1.986, 0.004, 7.533], [1.958, 1.939, 8.882], [0.007, 1.95, 10.223], [0.034, 3.906, 0.633], [1.956, 3.945, 2.02], [1.925, 5.891, 3.379], [0.028, 5.873, 4.779], [0.003, 3.929, 6.112], [1.931, 3.924, 7.526], [1.961, 5.917, 8.877], [0.003, 5.906, 10.218], [3.918, 7.843, 0.712], [5.931, 0.001, 2.016], [5.897, 1.938, 3.418], [3.925, 1.927, 4.788], [3.922, 0.02, 6.176], [5.871, 0.0, 7.529], [5.898, 1.943, 8.887], [3.92, 1.982, 10.201], [3.891, 3.94, 0.663], [5.896, 3.926, 1.985], [5.931, 5.916, 3.397], [3.898, 5.929, 4.758], [3.925, 3.906, 6.126], [5.925, 3.929, 7.521], [5.895, 5.913, 8.881], [3.925, 5.872, 10.195], [0.003, 0.0, 11.57], [1.938, 7.834, 12.922], [1.964, 1.959, 14.284], [0.013, 1.956, 15.674], [0.027, 3.927, 11.539], [1.964, 3.948, 12.907], [1.942, 5.895, 14.263], [0.032, 5.899, 15.641], [3.925, 7.852, 11.565], [5.918, 0.005, 12.907], [5.893, 1.931, 14.322], [3.916, 1.926, 15.689], [3.9, 3.93, 11.541], [5.891, 3.92, 12.891], [5.917, 5.921, 14.288], [3.897, 5.93, 15.667], [0.018, -0.01, 17.05], [1.982, 7.84, 18.449], [1.935, 1.934, 19.845], [0.003, 1.948, 21.247], [0.031, 0.023, 22.658], [1.956, 0.009, 24.072], [1.94, 1.927, 25.495], [0.008, 1.948, 26.902], [0.011, 3.938, 17.01], [1.959, 3.948, 18.465], [1.971, 5.923, 19.819], [0.03, 5.911, 21.217], [0.002, 3.907, 22.622], [1.959, 3.919, 24.078], [1.964, 5.929, 25.465], [0.004, 5.908, 26.898], [3.914, 0.023, 17.083], [5.878, 0.003, 18.404], [5.923, 1.924, 19.838], [3.928, 1.951, 21.243], [3.898, 0.005, 22.689], [5.9, 0.006, 24.069], [5.914, 1.956, 25.52], [3.918, 1.925, 26.928], [3.921, 3.903, 17.034], [5.901, 3.926, 18.44], [5.886, 5.932, 19.818], [3.899, 5.907, 21.234], [3.926, 3.926, 22.651], [5.897, 3.924, 24.075], [5.891, 5.902, 25.49], [3.923, 5.932, 26.922], [-0.0, 0.026, 28.333], [1.981, 7.839, 29.706], [1.939, 1.929, 31.109], [0.011, 1.95, 32.525], [0.011, 3.902, 28.269], [1.95, 3.947, 29.732], [1.956, 5.925, 31.079], [0.031, 5.908, 32.503], [3.926, 0.002, 28.359], [5.873, 0.01, 29.701], [5.915, 1.937, 31.128], [3.915, 1.977, 32.527], [3.916, 3.927, 28.308], [5.905, 3.916, 29.7], [5.898, 5.916, 31.084], [3.895, 5.879, 32.479]]}, "run_times": ["r²SCAN+rVV10 relaxation of a strained layer in VASP, 2 runs (32 atoms): 814 to 2,230 s each on 16 vCPUs (AMD EPYC).", "r²SCAN and HSE06 levels of a strained layer in VASP, 2 runs (32 atoms): 1,321 to 4,236 s each on 16 vCPUs (AMD EPYC).", "r²SCAN levels of a strained layer, without and with spin–orbit coupling, in VASP, 2 runs (32 atoms): 687 to 852 s each on 16 vCPUs (AMD EPYC).", "r²SCAN relaxation of the superlattice in VASP (96 atoms): 780 s on 60 vCPUs (Intel Xeon)."]}